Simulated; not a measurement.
{"reaction": "MoO2Cl2(NCMe) → MoO2Cl2 + MeCN", "what": "Loss of NCMe from (acetonitrile)dichlorodioxomolybdenum as a neutral molecule, in the gas", "ligands": {"NCMe": "acetonitrile"}, "about": "Each species is calculated as one uncharged molecule in vacuum, in its lowest form found, whatever its form in a real solid, liquid or vapour. Molecules are chosen to fill series, and some have never been made.", "series": ["Loss of L from MoO2Cl2L as a neutral molecule, in the gas"], "method": {"program": "The DFT code, in Gaussian basis sets, with all electrons and scalar relativity (X2C).", "structures": "Shapes, conformers and spins were searched with the learned potential OrbMol-v2. The lowest few of each spin were then relaxed in PBE0-D3(BJ), which also gave the harmonic vibrations. That used x2c-TZVPPall on C and H, and the energies' basis on other atoms.", "energies": "Single points on those structures, each with a search for lower electronic states, in x2c-TZVPPall (quadruple zeta from K on) with added diffuse functions, and with no counterpoise correction. Open shells are unrestricted, and so is a singlet where that lowers it. Each species has the spin that is lowest in ωB97M-V, which is the main method. ωB97M(2) is a double hybrid.", "CCSD(T)": "On restricted Hartree–Fock orbitals, in x2c-TZVPPall, plus MP2's change on going to x2c-QZVPPall with added diffuse functions. Hf to Hg instead have cc-pwCVTZ-PP and cc-pwCVQZ-PP, with core potentials. The valence is correlated, with any shells just under it, and the rest is frozen. It isn't extrapolated to a complete basis.", "thermal_terms": "An ideal gas at 1 bar, of rigid rotors with PBE0-D3(BJ)'s unscaled harmonic vibrations. The entropy of modes under about 100 cm⁻¹ is damped by Grimme's formula. Only one conformer counts, so entropies and free energies of floppy molecules are rough. All the methods share these terms, and the spin–orbit shift.", "charges_and_bond_orders": "Intrinsic charges and spin populations come from the DFT code's own form of intrinsic atomic orbitals, and bond orders are Wiberg–Mayer indices in similar orbitals.", "spin_orbit_coupling": "Its shift is that of self-consistent two-component PBE0, in a triple-zeta basis with spin–orbit core potentials on heavy atoms. A light degenerate radical has its first-order lowering instead, and a free F, Cl or Br atom has its hydride's shift plus that lowering (an atom's from the DFT code's built-in PBE atom)."}, "check_against_measurements": "On 25 measured binding enthalpies of neutral ligands (mostly CO on transition metals, and amines and ethers on group 13), ωB97M-V is off by a mean of 13 kJ/mol (12%), and misses the marks that were set beforehand. Its changes between like molecules are 52% off, and 23 of the 27 clear ones have the right sign. The other methods' mean errors are PBE0-D3(BJ) 14% (a miss), r²SCAN-D4 17% (a miss), ωB97M(2) 27% (a miss), CCSD(T) 9.9% on 18. CCSD(T)'s leaves out 2 cases with a free Cu atom or opposed spins, withheld by a rule made after this check showed that such values can be far off.", "check_of_the_search": "Of 139 random reactions that were searched again, with 2.5 times the effort and other random starts, 0 of 263 species and 2 of 32 saddles came out over 4 kJ/mol lower. The largest fall in a barrier was 41 kJ/mol (13%). The reaction enthalpies moved by a mean of 0.1 kJ/mol (0.04%). That leaves out 1 whose repeat hadn't ended.", "products_less_reactants": {"enthalpy_at_298_K_kJ_per_mol": {"ωB97M-V": 33.8, "PBE0-D3(BJ)": 32.4, "r²SCAN-D4": 32.5, "ωB97M(2)": 38.1, "CCSD(T)": 37.2}, "agreement": "The 5 values agree on its sign. They span 6 kJ/mol, or 17% of ωB97M-V's.", "its_parts_kJ_per_mol": {"ωB97M-V electronic energy": 39.5, "spin–orbit shift": 0.0, "PBE0-D3(BJ) zero-point energy": -4.0, "heating to 298 K": -1.7}, "PBE0-D3(BJ)_entropy_at_298_K_J_per_mol_K": 135, "ωB97M-V_Gibbs_energy_at_1_bar_kJ_per_mol": {"298 K": -6, "500 K": -36, "700 K": -66}, "D3(BJ)_dispersion's_part_of_PBE0's_value_kJ_per_mol": 10.2}, "the_broken_bond_in_PBE0-D3(BJ)": {"ligand": "NCMe", "distances_Å": {"Mo–N": 2.466}, "bond_order": 0.18, "relaxed_force_constant_N_per_m": 34, "ligand's_intrinsic_charge_e": 0.1, "ligand's_Bader_charge_e": 0.05, "electronic_energy_to_part_the_unrelaxed_fragments_kJ_per_mol": 65, "their_relaxation_afterwards_kJ_per_mol": {"the rest": -27, "the ligand": 0}}, "ceilings_on_the_rate": {"method": "A rough ceiling, as no path was searched: the equilibrium constant, times the rate at which the two products would rejoin if every collision of hard spheres 5 Å across did so, and at most kT/h. A barrier to rejoining, a change of spin or the need to line up makes the real rate lower, perhaps by powers of ten. It's the forward rate alone, in the high-pressure limit, so a small molecule at a reactor's pressure can be far slower, and a surface far faster. The rates aren't checked against measurements, and an error of 10 kJ/mol changes one 8-fold at 300 °C. The methods share their entropies, whose error can be tenfold too, and isn't in the spread.", "200 °C": {"log10_of_the_rate_per_s": {"ωB97M-V": 13.0, "PBE0-D3(BJ)": 13.0, "r²SCAN-D4": 13.0, "ωB97M(2)": 12.9, "CCSD(T)": 13.0}, "spread_across_methods_in_powers_of_ten": 0.1, "at the cap that kT/h sets": ["ωB97M-V", "PBE0-D3(BJ)", "r²SCAN-D4", "CCSD(T)"]}, "300 °C": "In every method it's at the cap that kT/h sets, 10^13.1 per s, so the energies don't limit it.", "400 °C": "In every method it's at the cap that kT/h sets, 10^13.1 per s, so the energies don't limit it."}, "species": [{"species": "MoO2Cl2(NCMe)", "name": "(acetonitrile)dichlorodioxomolybdenum", "formula": "C2H3Cl2MoNO2", "spin": "singlet", "starts_relaxed": {"by the learned potential": 48, "by DFT, until clearly higher": 4}, "in_PBE0-D3(BJ)": {"bonds_to_the_centre": [{"ligand": "O", "count": 2, "distances_Å": {"Mo–O": 1.662}, "bond_order": 1.91, "relaxed_force_constant_N_per_m": 862, "ligand's_intrinsic_charge_e": -0.44}, {"ligand": "Cl", "count": 2, "distances_Å": {"Mo–Cl": 2.287}, "bond_order": 0.77, "relaxed_force_constant_N_per_m": 224, "ligand's_intrinsic_charge_e": -0.38}, {"ligand": "NCMe", "count": 1, "distances_Å": {"Mo–N": 2.466}, "bond_order": 0.18, "relaxed_force_constant_N_per_m": 34, "ligand's_intrinsic_charge_e": 0.1}], "angles_degrees": {"Cl–Mo–Cl": [125], "Cl–Mo–N": [78], "Cl–Mo–O": [99, 113], "N–Mo–O": [83, 173], "O–Mo–O": [104]}, "centre's_charge_e": {"intrinsic": 1.57, "Bader": 2.53}, "dipole_moment_D": 7.89, "highest_filled_level_eV": -8.83, "orbital_gap_eV": 6.15, "zero_point_energy_kJ_per_mol": 147.8, "entropy_at_298_K_J_per_mol_K": 446, "strongest_harmonic_infrared_bands_[cm⁻¹,km/mol]": [[428, 159], [1021, 226], [1063, 127], [1459, 26], [2431, 67]], "atoms_Å": "Mo 0.000 0.000 0.000; O 1.540 0.521 -0.347; O 0.133 -1.656 0.050; Cl -1.057 0.742 -1.887; Cl -0.227 0.929 2.077; C -4.849 -0.965 1.044; C -3.463 -0.690 0.750; N -2.366 -0.468 0.515; H -5.488 -0.361 0.400; H -5.059 -0.725 2.086; H -5.060 -2.020 0.869"}}, {"species": "MoO2Cl2", "name": "dichlorodioxomolybdenum", "formula": "Cl2MoO2", "spin": "singlet", "starts_relaxed": {"by the learned potential": 16, "by DFT, until clearly higher": 3}, "in_PBE0-D3(BJ)": {"bonds_to_the_centre": [{"ligand": "O", "count": 2, "distances_Å": {"Mo–O": 1.66}, "bond_order": 1.88, "relaxed_force_constant_N_per_m": 878, "ligand's_intrinsic_charge_e": -0.46}, {"ligand": "Cl", "count": 2, "distances_Å": {"Mo–Cl": 2.246}, "bond_order": 0.85, "relaxed_force_constant_N_per_m": 282, "ligand's_intrinsic_charge_e": -0.33}], "angles_degrees": {"Cl–Mo–Cl": [111], "Cl–Mo–O": [110], "O–Mo–O": [107]}, "centre's_charge_e": {"intrinsic": 1.57, "Bader": 2.49}, "dipole_moment_D": 1.17, "highest_filled_level_eV": -9.98, "orbital_gap_eV": 6.18, "zero_point_energy_kJ_per_mol": 24.6, "entropy_at_298_K_J_per_mol_K": 338, "strongest_harmonic_infrared_bands_[cm⁻¹,km/mol]": [[243, 3], [447, 30], [462, 118], [1036, 182], [1073, 121]], "atoms_Å": "Mo 0.000 0.000 0.000; O -0.266 -1.165 -1.152; O -1.480 0.655 0.369; Cl 0.886 -0.942 1.836; Cl 1.343 1.594 -0.836"}}, {"species": "MeCN", "name": "acetonitrile", "formula": "C2H3N", "smiles": "CC#N", "spin": "singlet"}], "run_times": ["search over shapes, conformers and spins, with the learned potential OrbMol-v2, 3 runs (5 to 11 atoms): 12 to 65 s each on 4 vCPUs (AMD EPYC).", "PBE0-D3(BJ) relaxations and vibrations, in the DFT code (11 atoms): 223 s on 8 vCPUs (AMD EPYC).", "single points in four functionals, with PBE0's charges and bond orders, in the DFT code (11 atoms): 75 s on 8 vCPUs (AMD EPYC).", "PBE0-D3(BJ) relaxations and vibrations, in the DFT code, 2 runs (5 to 6 atoms): 22 to 180 s each on 4 vCPUs (AMD EPYC).", "single points in four functionals, with PBE0's charges and bond orders, in the DFT code, 2 runs (5 to 6 atoms): 14 to 33 s each on 4 vCPUs (AMD EPYC).", "PBE0 single points without and with spin–orbit coupling, in the DFT code, 3 runs (5 to 11 atoms): 4 to 16 s each on 4 vCPUs (AMD EPYC).", "CCSD(T) in a triple-zeta basis, and MP2 in a quadruple-zeta one, in the DFT code (11 atoms): 155 s on 16 vCPUs (AMD EPYC).", "CCSD(T) in a triple-zeta basis, and MP2 in a quadruple-zeta one, in the DFT code (5 atoms): 23 s on 8 vCPUs (AMD EPYC).", "CCSD(T) in a triple-zeta basis, and MP2 in a quadruple-zeta one, in the DFT code (6 atoms): 6 s on 4 vCPUs (AMD EPYC).", "PBE0-D3(BJ) single points of the two unrelaxed fragments, in the DFT code (5 atoms): 9 s on 4 vCPUs (AMD EPYC)."]}